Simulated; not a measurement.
{"series": "Ir(EtCp)(cod)* + O* → Ir(cyclo[CCH2CH2CHCHCH2CH2CH])(EtCp)* + OH* (EtCp is ethylcyclopentadienyl, C7H9) (cod is 1,5-cyclooctadiene, C8H12) on Ir(111)", "what_changes": "the layer that covers the face", "about": "These values are gathered from the members' own records, and the series may have further members that aren't given here. A pair of members is compared in the methods that have both. The methods disagree on it if two put it in opposite orders, each by more than any stated margin, and it's otherwise too close to tell if one is within that margin. Signs are counted likewise. A percentage is null where the mean size is within the margin. Agreement between methods doesn't show that they're right.", "quantities": [{"quantity": "the top above the reactants, in eV", "methods_and_checks": ["Plane-wave PAW DFT. rev-vdW-DF2 made the structures and vibrations, from starts that learned potentials proposed, and r²SCAN+rVV10, optB88-vdW and RPBE are single points on those structures. optB88-vdW is close kin to rev-vdW-DF2, so their agreement shows little. RPBE has no dispersion, so it binds large fragments too weakly, to the slab and to each other. A star marks what is adsorbed. Energies are electronic, with no zero-point energy unless they say so. PET-MAD ran with D3 dispersion. A covered cell keeps its whole layer, and no barrier to getting through that is counted. Against 15 barriers of small molecules on Ru, Rh, Ir and NiAl, derived from measurements (three are those of functionals that match molecular beams, one of them RPBE), the mean absolute error was 0.41 eV (46% of the mean size) in rev-vdW-DF2, 0.50 (55%) in r²SCAN+rVV10, 0.35 (39%) in optB88-vdW and 0.16 (18%) in RPBE. On average rev-vdW-DF2 put the 7 from the gas 0.56 eV (77%) too low, the 5 splittings on the surface 0.29 eV (31%) too low and the 3 recombinations 0.28 eV (22%) too high. In rev-vdW-DF2, 29 differences between them of over 0.2 eV (0.87 on average) were 58% off, and 86% had the right sign. So rev-vdW-DF2 missed our pass mark (0.2 eV and 25%, with differences under 50% off and 85% right in sign). RPBE met it. Trends between faces are barely tested. No measured case had a halogen, a precursor or a large ligand, or was on Mo or a silicide. That check is of clean faces. Among spectators only two values were checked, water's binding among O on Ru and CO's barrier to burning among O on Rh (with 0.44 of a layer, against the measured 0.5), and the mean absolute error was 0.18 eV (20% of the mean size) in rev-vdW-DF2, 0.33 (37%) in r²SCAN+rVV10, 0.18 (21%) in optB88-vdW and 0.27 (30%) in RPBE. These are too few for a pass."], "members": [{"member": "none", "r²SCAN+rVV10": 0.94, "optB88-vdW": 1.01, "RPBE": 1.52}, {"member": "O*, 8 in the cell, or 5.0 a nm²", "note": "On the lowest proposed path DFT couldn't converge this step's saddle, so the barrier is only an estimate, which may be too high or too low. Its own record lists doubts.", "r²SCAN+rVV10": 0.9, "RPBE": 1.74}]}]}